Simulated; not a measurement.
{"formula": "Zr8C3ON4", "space_group": "R-3m", "property": "relaxed structure and formation energy", "method": {"name": "r²SCAN", "program": "dft", "known_error": "On compounds other than oxides and halides in our tests, it missed measured formation enthalpies by 0.06 eV per atom and volumes by 1.6% on average. Its competing phases and elements may have used any of our builds. Put on one zero, their energies agreed within 0.13 meV per atom in nine of ten, but about one magnetic run in fifty ended in another state."}, "notes": ["A learned potential took the relaxation's first steps, and DFT finished it. No distortion of lower symmetry was looked for, except any that an order of spins or orbitals brings, so the crystal may be unstable against one.", "The hull is built from a list of measured and predicted phases of these elements, in the same method. Most of those were relaxed by a learned potential and then loosely by DFT, which in a few left the potential's cell as it was.", "In our tests the cohesive energies of 22 transition metals missed by 0.4 eV per atom on average, and a compound carries its elements' errors in proportion.", "The states at the Fermi level are averaged over about 0.1 eV.", "A label such as Zr1 counts that element's sites, in the structure's order.", "The formation energy is relative to ω-Zr (lower in r²SCAN than its usual form), graphite, O₂ molecules and N₂ molecules.", "Our list of phases has no other structure of this formula, so none was compared."], "structure": {"cell": {"a": 6.562, "c": 16.024}, "sites": [["Zr", "6c", 0, 0, 0.2495], ["Zr", "18h", 0.1614, 0.8386, 0.0826], ["C", "9d", 0.5, 0, 0.5], ["O", "3b", 0, 0, 0.5], ["N", "3a", 0, 0, 0], ["N", "9e", 0.5, 0, 0]], "relaxed_in": "r²SCAN", "before_relaxation": {"source": "a calculated one from the Alexandria database", "space_group": "R-3m", "cell": {"a": 6.603, "c": 16.106}, "sites": [["Zr", "6c", 0, 0, 0.2495], ["Zr", "18h", 0.1612, 0.8388, 0.0827], ["C", "9d", 0.5, 0, 0.5], ["O", "3b", 0, 0, 0.5], ["N", "3a", 0, 0, 0], ["N", "9e", 0.5, 0, 0]]}}, "values": {"formation_energy_eV_per_atom": -1.74, "energy_above_hull_meV_per_atom": 20, "cohesive_energy_eV_per_atom": 7.39, "band_gap_eV": 0.0, "states_at_fermi_level_per_eV_per_atom": 0.27, "unenhanced_sommerfeld_coefficient_mJ_per_K2_per_mol_of_atoms": 0.63, "density_g_per_cm3": 6.98, "volume_Å3_per_atom": 12.45, "magnetic_order": "none", "dimensions_of_bonding": 3, "is_polar": false, "nearest_neighbours_Å": {"Zr–N": 2.26, "Zr–C": 2.3, "Zr–O": 2.37}, "neighbours": {"Zr1": "3 C at 2.31 Å and 3 N at 2.32 Å [ZrC₃N₃ octahedron]", "Zr2": "3 N (1 at 2.26 and 2 at 2.34 Å), 2 C at 2.30 Å and 1 O at 2.37 Å [ZrN₃C₂O octahedron]", "C": "6 Zr (4 at 2.30 and 2 at 2.31 Å)", "O": "6 Zr at 2.37 Å", "N1": "6 Zr at 2.26 Å", "N2": "6 Zr (2 at 2.32 and 4 at 2.34 Å)"}, "shortest_distances_of_other_pairs_Å": {"Zr–Zr": 3.18}, "lowest_mixture_of_other_formulas": [{"formula": "Zr3CN2", "space_group": "Immm", "share_of_atoms": 0.562, "formation_energy_eV_per_atom": -1.675, "structure_is_from": "Alexandria"}, {"formula": "Zr6C3N2", "space_group": "C2/m", "share_of_atoms": 0.344, "formation_energy_eV_per_atom": -1.358, "structure_is_by_analogy": true}, {"formula": "ZrO2", "space_group": "P2_1/c", "share_of_atoms": 0.094, "formation_energy_eV_per_atom": -3.742, "structure_is_from": "the Materials Project"}], "energy_above_that_mixture_meV_per_atom": 20}, "notes_on_the_results": {"notes": ["Through its 3 C and 3 N, Zr1 shares edges with 12 Zr, and corners with 6 Zr (Zr–C/N–Zr 180°). Through its 2 C, 1 O and 3 N, Zr2 shares edges with 12 Zr, and corners with 6 Zr (Zr–N/C/O–Zr 180°).", "No lower state came from starting with parallel spins."]}, "run_times": {"relaxation_and_ground_state": ["The learned potential PET-MAD, first guess at the structure, which DFT may not use (16 atoms): 11 s on 4 vCPUs (AMD EPYC).", "r²SCAN single point, 4 runs (16 atoms): from 8 s (196 k-points, light settings) to 15 s (196 k-points, spin-polarised, light settings) on 4 vCPUs (AMD EPYC), summing to 50 s.", "r²SCAN single point (16 atoms, 10×10×10 k-mesh): 12 s on 16 vCPUs (AMD EPYC).", "r²SCAN relaxation, 2 runs (16 atoms, 5 steps): 10 s (6×6×6 k-mesh) and 25 s (10×10×10 k-mesh) on 16 vCPUs (AMD EPYC).", "r²SCAN single point with band energies (16 atoms, 6×6×6 k-mesh, bands at 111 k-points): 11 s on 16 vCPUs (AMD EPYC).", "Together these used 20 vCPU-minutes."]}}